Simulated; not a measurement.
{"film": "amorphous In–Ga oxide (In:Ga = 1:1)", "defect": "one F in place of an O", "series": "F atoms in place of O in amorphous In–Ga oxide (In:Ga = 1:1), from site to site", "method": "Plane-wave PAW DFT in our DFT code, at the one k-point (¼, ¼, ¼) and at the film's own fixed lattice. r²SCAN found the structures, with the middle of a smooth cutoff at 330 eV in the searches and then at 540 eV. HSE06, DD-PBE0 and HISS are single points at those structures, at 510 eV. DD-PBE0 has 1/ε∞ = 0.275 of exact exchange, by the film's calculated ε∞, and HISS is a double range-separated hybrid. An even number of electrons was relaxed without spin, and then tested for a lower magnetic state in r²SCAN, but not in the hybrids. \"HSE06, relaxed\" is no single point, but has each structure converged again in HSE06. At each charge DFT relaxed starting structures about the site. Where a first round of those gave a form of the wanted sort, with an even number of electrons, a learned potential proposed more. The lowest form of that sort was taken, which needn't be the lowest in the cell. Where hops were searched, it then settled, step by step, into any lower minimum that it reaches with its charge kept, either over less than 0.2 eV or, if that minimum is no hop away, by a way no higher than its lowest hop. The film wasn't annealed about it. At +1 it's the ion F⁻ at the chosen O's site, or within 2.5 Å of it. At −1, r²SCAN searched for a form that traps two further electrons on metals, of which one lies within 4.2 Å of that site or of the ion. Where there is none, or the level (+1/−1) lies over the conduction edge, it's a shallow donor as far as this search shows, and any such trap is at most metastable. Its starts had the ion at or beside its site, so that form and level are for an ion that has had no time to diffuse away. Parting into a neutral vacancy and a distant ion is often lower, and is estimated apart, where both were calculated. That adds the vacancy's formation energy to that of the added ion that is its cell's lowest in r²SCAN, with no interaction or barrier. Charge 0 wasn't searched, since all three traps of one electron that we tested gave it to the band in a larger cell. A formation energy has the Fermi level at the same method's conduction edge, counts F from ½F₂ and O from ½O₂ at rest, and has Kumagai and Oba's correction for a charge's images. A level (q/q′) is the Fermi level at which those charges' lowest forms tie. Unless they say otherwise, levels are counted from the same method's conduction edge in the perfect cell, with its atoms at rest, so a positive one is in the band. The valence edge is that cell's highest filled level, and a level under it means that the holes would rather be in the band. Two charges' forms may lie at different places, and what is calculated from both then includes the energy of that move. The edges are from a 2×2×2 mesh through Γ. Electrons that spread over more than a quarter of the atoms are the band's, and give no value. Atoms' charges and spins, lengths and harmonic wavenumbers are r²SCAN's, the last with all but the defect's own atoms held. A free energy adds the ideal gases, those atoms' modes and an O₂'s spin states, less the chosen O's three modes for each O of the film that those atoms include or replace, and no other change in the film's vibrations or edges. To see whether the glass itself had relaxed, each of r²SCAN's forms was undone and relaxed, which can miss a gain. A form one hop away wasn't, and may include one. It's the end of a hop that was recorded, and others may end lower. In, Ga and Zn count as bonded to O, F or N within 2.65, 2.35 and 2.5 Å, and to Cl within 0.35 more. Two anions are bonded within 2.1 Å, or 2.3 with Cl. A metal's count of O leaves out an added O₂. Its bond to O is broken or made if it passes that length by 0.15 Å on both sides. Coordinates are in Å from the middle of the defect's anions, or from the O that has most of a lone hole, as are a form's distances to the chosen site and to other forms. The film's change leaves out any atom that is added or taken out, with its bonds.", "film's_making": "The film is modelled by 8 cubic, periodic and stoichiometric cells of 180 atoms, with no surface and no hydrogen of their own. A learned potential cooled each from a melt, at 10 K/ps from 1,900 to 700 K, at no pressure. r²SCAN relaxed the cells to zero pressure, though a cube keeps a shear stress of about 1 GPa, and aged them: it put a vacancy (neutral, and +2) or a proton at each O, or a hydride beside each metal atom, relaxed, undid that and relaxed again, and kept any form that was over 0.04 eV lower with no O–O or metal–metal bond. A wider search can still find lower ones. A sputtered or ALD film isn't made so, and its structure may differ.", "known_errors": "At 30 sites of ten such defects in three compositions, r²SCAN's search was repeated with up to twice the starts and other random shakes. Of their 55 forms, 51 kept their energy within 0.05 eV. The other four differed by 0.3 to 0.5 eV (20 to 35% of r²SCAN's mean gap), two each way, so a search can miss a lower form. The two that fell were among the five traps beside F or Cl, so the level (+1/−1) may well be too high, there by 0.15 eV. In cells four times as large, relaxed again in r²SCAN at the lower cutoff and with no new search, 55 formation energies moved by 0.13 eV, and 39 levels by 0.12 (root mean squares; both about 9% of that gap). Those of charged added O, of two holes and of two trapped electrons moved by up to 0.5. At the same structures, 16 r²SCAN levels differed in VASP by 0.04 eV, and 47 formation energies by 0.08 (root mean squares; 3 and 6% of that gap). From each method's conduction edge, 27 two-electron levels of added O, and of N, F or Cl in an O's place, lay on average 0.60 eV higher in r²SCAN than in the RPA with G₀W₀'s edge, and 0.42 higher in HSE06 (20 and 14% of G₀W₀'s gap). DD-PBE0's and HISS's differed from the RPA's by 2 and 4% of it (root mean squares).", "lab_check": "No energy or level of this defect in an amorphous film was compared with a measurement, so those and their trends with composition are unchecked. In crystals, the enthalpies of making ZnF₂ and GaF₃ from their metals' oxides and F₂, with O₂ given off, were compared with measured ones, at 298 K and with r²SCAN's harmonic modes. HSE06's were 2.5% off (0.05 eV for each F; a root mean square), within our bar of 0.2 eV, r²SCAN's and DD-PBE0's 3%, and HISS's 6%. In crystalline In₂O₃ and ZnO, r²SCAN's search found no form that traps further electrons. That agrees with measured films of In₂O₃ and (Mg,Zn)O, in which F is a shallow donor, though most of their F gives no carrier. HSE06's gap of amorphous InGaZnO₄ is 21% under measured ones, and DD-PBE0's and HISS's are 8 to 9% over.", "cell": {"atoms": "In36 Ga36 O108", "side_Å": 13.21, "film's_density_g/cm³": 6.02}, "site": "cell 2, site 133 (InGa2), an O that was chosen at random, apart from its cell's others", "that_O_in_the_perfect_film": {"its_metals_(and_how_many_O_each_has)": "Ga at 1.88 Å (4 O), Ga at 1.90 Å (5 O), In at 2.18 Å (6 O)", "Bader_charge_e": -1.31, "electron's_potential_energy_over_the_mean_at_O_eV": -0.36, "atoms_within_3.5_Å_of_it_xyz": "O 0.00 0.00 0.00; Ga -0.21 -1.85 0.29; Ga 0.57 0.70 -1.66; In -1.28 1.66 0.58; O -1.16 1.68 -1.71; O 1.55 -2.36 0.05; O 2.19 -0.41 -1.75; O -1.11 -2.15 1.82; O 0.18 2.23 2.15; O -3.06 0.55 -0.12; O 1.40 2.44 -1.49; Ga 3.00 -1.26 -0.15; In 1.98 1.21 2.34; O -0.56 -3.13 -1.11"}, "cell's_gap_eV": {"r²SCAN": 1.57, "HSE06": 2.59, "DD-PBE0": 3.52, "HISS": 3.54, "HSE06, relaxed": 2.65}, "calculated_static_permittivity_in_the_correction": 12.9, "charges": [{"charge": "+1", "starting_structures": "23", "it_is": "a fluoride ion", "its_anions": [{"atom": "F", "its_metals_(and_how_many_O_each_has)": "Ga at 1.86 Å (3 O), Ga at 2.02 Å (4 O)", "Bader_charge_e": -0.79}], "from_the_chosen_site_Å": 1.71, "film's_change": {"furthest_move": "O by 3.03 Å", "move_over_0.5_Å": "5 O and 2 In", "bonds_broken": "6 In–O and 2 Ga–O", "bonds_made": "7 In–O and 3 Ga–O"}, "atoms_within_3.5_Å_xyz": "F 0.00 0.00 0.00; Ga 0.36 -1.14 1.43; Ga 1.18 1.64 0.03; O -0.44 2.51 -0.40; O 1.17 1.42 1.88; O 0.11 -2.63 0.30; O -2.42 -0.16 -1.13; O 2.15 -1.33 1.04; O 2.35 0.86 -1.15; Ga -2.02 1.63 -0.93; O -2.38 1.43 1.15; In 2.04 -0.74 -2.42; O -0.49 -1.16 3.00; O 0.15 -0.86 -3.20", "its_own_atoms'_wavenumbers_cm⁻¹": [470, 348, 195], "formation_energy_eV": {"r²SCAN": -1.2, "HSE06": -1.05, "DD-PBE0": -0.67, "HISS": -0.77, "HSE06, relaxed": -0.98}, "of_which_the_images'_correction_in_r²SCAN_eV": 0.06, "to_add_for_a_free_energy_eV": {"against": "1 bar of F₂ and 0.2 bar of O₂"}}, {"charge": "−1", "starting_structures": "45, of which 33 shared their charge with a band, or had no bond to hold it", "it_is": "a fluoride ion, with two electrons trapped near it", "its_anions": [{"atom": "F", "its_metals_(and_how_many_O_each_has)": "In at 2.18 Å (6 O), In at 2.19 Å (5 O)", "Bader_charge_e": -0.8}], "trapped_electrons": {"of_the_highest_filled_level": "Ga with 3 O has 20% (and gains 0.61 e), Ga with 3 O has 19% (and gains 0.56 e)", "closest_of_those_metals": "Ga–Ga at 2.51 Å, against 3.31 in the perfect film"}, "from_the_chosen_site_Å": 1.1, "film's_change": {"furthest_move": "Ga by 0.69 Å", "move_over_0.5_Å": "1 Ga", "bonds_broken": "1 Ga–O", "bonds_made": "2 In–O"}, "atoms_within_3.5_Å_xyz": "F 0.00 0.00 0.00; In -1.88 1.11 0.00; In 1.37 0.74 1.54; Ga -0.34 -0.49 -2.37; O -0.35 2.03 1.62; Ga -0.89 -2.39 -0.82; O 2.61 -0.85 0.84; O -1.65 0.90 -2.31; O -2.15 -0.08 2.14; O 0.95 1.89 -2.22; O 1.56 -1.04 -2.47; Ga 2.38 -1.84 -0.85; O 0.92 -2.96 -0.72; O -1.68 -2.65 0.85; O 0.29 -0.37 3.22; O -1.25 2.99 -0.89; O 2.72 2.05 0.39; Ga -1.10 1.15 3.11", "its_own_atoms'_wavenumbers_cm⁻¹": [331, 310, 134], "trapped_electrons'_Kohn–Sham_level_from_the_conduction_edge_eV": {"r²SCAN": -0.58, "HSE06": -1.21, "DD-PBE0": -2.07, "HISS": -1.82, "HSE06, relaxed": -1.31}, "formation_energy_eV": {"r²SCAN": 1.03, "HSE06": 0.98, "DD-PBE0": 0.61, "HISS": 0.82, "HSE06, relaxed": 0.96}, "of_which_the_images'_correction_in_r²SCAN_eV": 0.1, "to_add_for_a_free_energy_eV": {"against": "1 bar of F₂ and 0.2 bar of O₂", "100 °C": -0.08}}], "between_the_charges'_forms_in_r²SCAN_Å": {"+1 and −1": 2.8}, "levels_from_the_conduction_edge_eV": {"(+1/−1)": {"r²SCAN": 1.11, "HSE06": 1.02, "DD-PBE0": 0.64, "HISS": 0.79, "HSE06, relaxed": 0.97}}, "stablest_of_these_charges_at_the_conduction_edge,_before_any_hop": {"r²SCAN": "+1", "HSE06": "+1", "DD-PBE0": "+1", "HISS": "+1", "HSE06, relaxed": "+1"}, "those_methods_agree_on_it": true, "notes": ["At charge +1, this is the form into which it settled while its hops were searched, 0.67 eV under the first search's lowest in r²SCAN. ", "At charge +1, it settled outside the places or the bonding that were searched, and the values are for where it went.", "In r²SCAN, HSE06, DD-PBE0, HISS and relaxed HSE06 it's a shallow donor here, unless the ion can leave its site behind, and this form at −1 is at most metastable."], "note_on_the_runs": "A run of rough relaxations has up to four, with the time of all and the steps of the longest.", "run_times": ["rough r²SCAN relaxations of a search, in our DFT code, 37 runs (180 atoms): 93 to 3,602 s each on 4 vCPUs (AMD EPYC, Intel Xeon).", "relaxations with a learned potential, and not DFT (180 atoms): 9 s on one shared H100.", "r²SCAN relaxation and single point, in our DFT code, 5 runs (180 atoms): 189 to 646 s each on 8 vCPUs (AMD EPYC, AMD EPYC 9755, Intel Xeon).", "single points in HSE06, DD-PBE0, HISS, with the search for lower states, in our DFT code, 3 runs (180 atoms): 44 to 57 s each on one H100.", "HSE06 relaxation and single point, in our DFT code, 3 runs (180 atoms): 23 to 31 s each on one H100.", "r²SCAN force constants by finite differences, in our DFT code, 4 runs (180 atoms): 179 to 269 s each on 8 vCPUs (AMD EPYC, Intel Xeon).", "the molecule F₂ in each method, with its modes, in our DFT code (2 atoms): 213 s on 8 vCPUs (Intel Xeon).", "the molecule O₂ in each method, in our DFT code (2 atoms): 256 s on 8 vCPUs (AMD EPYC).", "rough r²SCAN relaxations of a search, in our DFT code (180 atoms): 43 s on 8 vCPUs (AMD EPYC).", "single points in HSE06, DD-PBE0, HISS, with the search for lower states, in our DFT code (180 atoms): 56 s on one H200.", "HSE06 relaxation and single point, in our DFT code (180 atoms): 21 s on one H200.", "single points in r²SCAN, HSE06, DD-PBE0, HISS, with the search for lower states, in our DFT code (180 atoms): 158 s on one H200.", "single points in HSE06, with the search for lower states, in our DFT code (180 atoms): 37 s on one H200."]}